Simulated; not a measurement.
{"formula": "YGa2", "space_group": "P6/mmm", "property": "the formation energy and the cohesive energy", "method": {"name": "the RPA on formation and cohesion, starting from the crystal as relaxed in r²SCAN", "program": "VASP 6.6.1", "as_run": ["VASP calculated the energy by the RPA, with exact exchange, on r²SCAN's orbitals, for the structure that r²SCAN relaxed, and moved no atom."], "by_quantity": ["formation energy, cohesive energy: RPA"], "in_general": "Exact exchange plus correlation in the random-phase approximation (RPA), on r²SCAN's orbitals, for the relaxed crystal, its elements and most free atoms, without vibrations. It takes metals and magnets. In our tests it missed 41 measured formation enthalpies by 0.05 eV per atom on average, and r²SCAN by 0.07. Twelve light insulators' cohesive energies were 0.1 to 0.4 eV per atom below the measurements in Goldzak et al. (2022). VASP gives the exchange and correlation energies. In a second check, our DFT code repeats them for the crystal and most elements, but no free atom. Our own scripts combine and extrapolate runs with several cutoffs, k-meshes, boxes and frozen cores.", "caveats": ["The error is judged from the changes with the k-mesh and from tests against a second program. The cohesive energy's error also has an allowance for the free atoms, which is largest, and partly a guess, for an open d shell. Both errors leave out the RPA's own error.", "The RPA's orbitals, r²SCAN's and not PBEsol's, were chosen here partly because they matched measured energies and volumes slightly better, in tests that may have included this crystal."]}, "notes": ["VASP calculated the energy by the RPA, with exact exchange, on r²SCAN's orbitals, for the structure that r²SCAN relaxed, and moved no atom.", "The error is judged from the changes with the k-mesh and from tests against a second program. The cohesive energy's error also has an allowance for the free atoms, which is largest, and partly a guess, for an open d shell. Both errors leave out the RPA's own error. Between two forms of one formula the elements cancel, which usually leaves an error of 0.01 to 0.025 eV per atom. The calculations went as far as 128 k-points for YGa₂."], "structure": {"cell": {"a": 4.176, "c": 4.135}, "sites": [["Y", "1a", 0, 0, 0], ["Ga", "2d", "1/3", "2/3", 0.5]], "relaxed_in": "r²SCAN", "starting_structure": "a measured one from the Crystallography Open Database"}, "values": {"formation_energy_by_the_RPA_in_eV_per_atom": -0.74, "cohesive_energy_by_the_RPA_in_eV_per_atom": 3.98}, "notes_on_the_results": {"notes": ["Formation energy by the RPA: −0.74 ± 0.04 eV per atom, from hcp Y (space group P6_3/mmc) and α-Ga (space group Cmce), whose energies were found beforehand. Solid Y and Ga are as r²SCAN+rVV10 relaxed them.", "r²SCAN itself gives a formation energy of −0.773 eV per atom. From the RPA's forms of the elements, without the false moments that it gives metallic Y, it would give about −0.79.", "Cohesive energy by the RPA: 3.98 ± 0.11 eV per atom, from free atoms, without zero-point motion. For comparison, it gives 4.3 ± 0.3 for hcp Y and 2.72 for α-Ga, in eV per atom.", "r²SCAN itself gives a cohesive energy of 4.04 eV per atom."], "on_the_method": {"uncertainty_of_the_calculation": {"formation energy": "0.04 eV per atom", "cohesive energy": "0.11 eV per atom"}}}, "run_times": {"this_calculation": ["Choice of k-meshes: 1 s on 4 vCPUs (AMD EPYC).", "VASP, r²SCAN ground state (3 atoms, 18×18×18 k-mesh): 4.6 min on 16 vCPUs (AMD EPYC).", "VASP, RPA@r²SCAN total energy with its ground state (3 atoms, 3×3×3 k-mesh, 540 eV cutoff, all bands, 360 eV response cutoff): 13 min on 32 vCPUs (Intel Xeon).", "VASP, EXX@r²SCAN energy with its ground state, 2 runs (3 atoms, 3×3×3 k-mesh): 27 to 46 s each on 16 vCPUs.", "VASP, RPA@r²SCAN total energy at reduced cutoffs with its ground state, 3 runs (3 atoms, 400 eV cutoff, bands to 185 eV, 126 eV response cutoff): from 61 s (3×3×3 k-mesh) to 7.7 min (128 k-points) on 16 vCPUs, summing to 12 min.", "Together these used 12 vCPU-hours."]}}